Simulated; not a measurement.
{"formula": "ScPd2Zn2", "space_group": "C2/m", "property": "optical response and colour of a metal", "method": {"name": "r²SCAN", "program": "dft", "known_error": "In our tests on 21 metals, its reflectance near 633 nm missed the measured one by 4 percentage points in the median, but by 19 to 28 in copper, TiN and AuAl₂, and in an earlier test by 38 in VN."}, "notes": ["The spectrum is that of independent particles, without local fields or spin–orbit coupling. The free electrons' damping isn't calculated, but taken as 0.1 eV. The transitions between bands are smeared by 0.1 eV, and their lifetimes, which would smooth peaks and dips, are left out.", "A reflectance is a flat surface's at normal incidence, and the colour is that of its mirror reflection in daylight. They and ε are means over polarisations. The film is free-standing and has that mean ε, and the sunlight is AM1.5G. The sphere is far smaller than the wavelength, and a value for a range is a mean over photon energy. The dip is the lowest clear local minimum from 390 to 750 nm, and its place is only rough.", "The lowest plasmon is taken as the first energy at which ε₁ rises through zero with an ε₂ under 2, or under 5 if that zero is sharp. The strongest peak of energy loss can lie far higher. Over 8 eV ε₁ often grazes zero, so the plasmon can be many eV wide, and another zero could have counted. Its energy hasn't been tested against measurement."], "values": {"unscreened_plasma_energy_of_free_electrons_eV": 4.72, "least_unscreened_plasma_energy_over_polarisations_eV": 4.37, "polarisation_of_plasmon_and_onset": "in the direction in which the crystal conducts best", "lowest_plasmon_eV": 12.01, "interband_onset_eV": null, "reflectance_percent": {"450 nm": 43, "550 nm": 55, "633 nm": 60, "650 nm": 60}, "permittivity_at_633_nm": {"ε1": -5.5, "ε2": 16}, "dip_in_reflectance": {"wavelength_nm": 410, "reflectance_percent": 39}, "interband_ε2": {"0.5 eV": 46, "0.75 eV": 40, "1 eV": 34, "1.25 eV": 31, "1.5 eV": 26, "2 eV": 15, "3 eV": 9.6, "5 eV": 8.1}, "plasmonic_quality_−ε1/ε2_at_633_nm": 0.35, "colour_CIELAB": {"L*": 79, "a*": 0, "b*": 12, "C*": 12}, "sunlight_absorbed_by_an_opaque_piece_percent": 40, "daylight_through_a_10_nm_film_percent": 31, "width_of_hyperbolic_range_eV": 0.0, "absorption_of_a_small_sphere_in_water_um2_per_um3": {"400 to 700 nm": 21, "700 to 1350 nm": 5.0}, "mean_interband_ε2_from_800_to_2500_nm": 35}, "structure": {"cell": {"a": 7.696, "b": 4.505, "c": 4.912, "beta": 111.54}, "sites": [["Sc", "2a", 0, 0, 0], ["Pd", "4i", 0.3807, 0, 0.204], ["Zn", "4i", 0.2483, 0, 0.6372]], "relaxed_in": "r²SCAN", "starting_structure": "a calculated one from the Alexandria database"}, "ground_state": {"method": "r²SCAN", "program": "dft", "energy_above_hull_meV_per_atom": 34, "magnetic_order": "none"}, "notes_on_the_results": {"notes": ["The free electrons' plasma energy is 4.72 eV (5.0 nearly perpendicular to the bc plane, 4.7 along b and 4.4 at 7° from c). The plasmon is given for light polarised in the direction in which the crystal conducts best. That polarisation's ε₁ first rises through zero at 2.72 eV, but with an ε₂ of 7.8 that is too damped to count as a plasmon. The lowest zero that is sharp, or has little loss, is the plasmon at 12.01 eV.", "Up to 8 eV, the mean ε₂ of the transitions between bands has a local peak of 12 at 3.6 eV. For light polarised in the direction in which the crystal conducts best, the ε₂ of the transitions between bands is already over 1 at 0.3 eV, the lowest energy that is looked at, so no onset is given. A clear window, in which it stays under 1 just above the plasmon, is looked for only where the plasmon lies under 5 eV.", "At 633 nm, by axis, ε is −11 + 13i nearly perpendicular to the bc plane, −6.9 + 16i along b and 1.4 + 18i at 3° from c. Depending on the polarisation, the reflectance runs from 51 to 67%, a contrast of 16 points.", "The absorption of a small sphere of it in water has no strong, clear peak between 0.5 and 5 eV, but rises to 66 μm² per μm³ by 5 eV. The sphere's plasmon needs ε₁ near −3.5 and a small ε₂.", "From 3.32 eV to 4.22 eV, ε₁ is negative for one polarisation and positive for another, and that is the widest of several such stretches. But to count as hyperbolic it has to be larger in size than ε₂ in both, and no such range is 0.05 eV wide. Within that stretch it comes nearest at 3.64 eV, where ε is −2.8 + 14i at 4° from c and 2.3 + 12i along b."]}, "run_times": {"this_property": ["r²SCAN single point with independent-particle optics (5 atoms, 756 k-points, 76 bands, k·p interpolation between the k-points): 1.7 min on 4 vCPUs (AMD EPYC)."]}}